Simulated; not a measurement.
{"formula": "HgGeF6", "space_group": "R-3", "property": "electric field gradients and quadrupole couplings", "method": {"name": "r²SCAN", "program": "dft", "known_error": "These runs use's own PAW data, which differ from the ground state's."}, "notes": ["The gradients are for atoms at rest. Vzz is the tensor's principal value of largest size. A coupling is the size of eQVzz/h, for the isotope's tabulated quadrupole moment Q (Stone, IAEA, INDC(NDS)-0833, 2021).", "Spin–orbit coupling is left out, which can move the gradients at and beside Hg. In our tests it moved some heavy elements' by next to nothing, and Bi's in Bi₂Se₃ by over half.", "We haven't compared a gradient at Hg with measurement, so the known error doesn't cover it.", "The remaining notes are on the crystal's structure and ground state.", "The gap of a halide in r²SCAN is typically 25 to 35% too narrow, by our tests."], "values": {"sites": {"Hg": {"Vzz_1e21_V_per_m2": -1.28, "asymmetry": 0.0, "Vzz_axis": "along c", "isotope": "201Hg", "quadrupole_coupling_size_MHz": 12.0, "highest_NQR_line_MHz": 6.01}, "Ge": {"Vzz_1e21_V_per_m2": -0.36, "asymmetry": 0.0, "isotope": "73Ge", "quadrupole_coupling_size_MHz": 1.73, "highest_NQR_line_MHz": 0.288}, "F": {"Vzz_1e21_V_per_m2": 15.0, "asymmetry": 0.31}}}, "structure": {"cell": {"a": 5.103, "c": 14.248}, "sites": [["Hg", "3a", 0, 0, 0], ["Ge", "3b", 0, 0, 0.5], ["F", "18f", 0.017, 0.2965, 0.4269]], "relaxed_in": "r²SCAN", "starting_structure": "a calculated one, made by putting other elements into a structure from the Materials Project or the Crystallography Open Database and relaxing it with the learned potential PET-OMat"}, "ground_state": {"method": "r²SCAN", "program": "dft", "energy_above_hull_meV_per_atom": 0, "magnetic_order": "none"}, "run_times": {"this_property": ["r²SCAN single point with electric field gradients (8 atoms, 432 k-points): 9 s on 4 vCPUs (Intel Xeon)."]}}